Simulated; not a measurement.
{"fragment": "PF2", "formula": "PF2", "face": "hexagonal MoSi₂(10-11)", "about": "Part of a network of reactions for the thermal atomic layer deposition of MoSi2 on itself. The slab was cut from the crystal at rev-vdW-DF2's lattice (a = 4.612, c = 6.600 Å), and is 6.8 Å thick, with its lowest 45% of atoms held and Si outermost. In rev-vdW-DF2 it had the lowest surface energy, by only 0.7%, of 24 endings of 6 low-index faces that aren't polar, each in its smallest cell, at chemical potentials midway between those of the film's equilibria with its two neighbouring solids. In rev-vdW-DF2's tests of this slab with Cl, CO and an adatom, a finer k-mesh than the energies' moved an energy of adsorption by up to 0.02 eV (1.5%), a wider cell (where the site was the same) by 0.02 eV (1.3%), and more held layers by 0.03 eV (2.0%), where the percentages are of those energies' mean size. The solid MoSi2 of a cycle's reactions is the usual form, against which this one's static energy is +0.028 eV an atom in rev-vdW-DF2. The film is taken to be this form of the crystal, though it may grow in another, or be amorphous.", "method": "Plane-wave PAW DFT. rev-vdW-DF2 made the structures and vibrations, from starts that learned potentials proposed, and r²SCAN+rVV10, optB88-vdW and RPBE are single points on those structures. optB88-vdW is close kin to rev-vdW-DF2, so their agreement shows little, and RPBE has no dispersion, so it binds large fragments too weakly. A star marks what is adsorbed. Each fragment is alone in its cell on a clean face, where a film that grows is crowded and rough. Energies are electronic, with no zero-point energy unless they say so. The slab is Mo18Si42, with its lowest 27 atoms held, in a cell of 1.07 nm² by 22.5 Å, with a dipole correction. Its k-mesh is 2×2 shifted for structures and 3×3 for energies, which are extrapolated from a Gaussian smearing of 0.2 eV. Each energy had a search for lower electronic states. rev-vdW-DF2's also tested for a magnet, and the other methods have spin only where it found one. Free molecules and solids were relaxed in rev-vdW-DF2 too, in cells and meshes of their own, and each method has one cutoff for them and the slab. Atoms count as bonded within 1.22 times the sum of their covalent radii plus 0.1 Å, and hollows of different stacking aren't told apart. Wavenumbers are with the slab held still, so by the reduced mass the stretch of a bond to one of its atoms is too low, by up to about half where that atom is much the lighter.", "search": "The learned potential PET-MAD relaxed 112 starts, which were made by docking it at random sites. It then tried 64 changes to the lowest. Another learned potential relaxed 144 more starts. DFT relaxed 2 of the proposed structures.", "known_errors": ["Against 9 binding energies of H, O and small molecules on Ru, Rh and Ir, derived from measurements, the mean absolute error was 0.33 eV (29% of the mean size) in rev-vdW-DF2, 0.49 (43%) in r²SCAN+rVV10, 0.33 (29%) in optB88-vdW and 0.29 (25%) in RPBE. In rev-vdW-DF2, all of them were too strong. RPBE's error is mostly that of NH₃ and two alkanes, which it binds too weakly or not at all. In rev-vdW-DF2, 7 differences between them of over 0.2 eV (0.61 on average) were 25% off, and 100% had the right sign. So rev-vdW-DF2 missed our pass mark (0.2 eV and 25%, with differences under 50% off and 85% right in sign). Trends between faces are barely tested. No measured case had a halogen, a precursor or a large ligand, or was on Mo or a compound.", "A random 75 early fragments were searched again, about three times as hard and from another seed. In rev-vdW-DF2 that found a state over 0.1 eV lower (3% of a mean formation energy) in 6 of them, by at most 0.8 eV. The larger ones among them had had about 50 to 65 starts on PET-MAD, where later ones have 112."], "first_starts_that_became_something_else_on_PET-MAD": {"PF* + F*": 30, "2 F* + P*": 2}, "formation_energy_eV": {"reaction": "2 HF(g) + PH3(g) → PF2* + 2.5 H2(g)", "rev-vdW-DF2": -2.05, "r²SCAN+rVV10": -2.24, "optB88-vdW": -2.12, "RPBE": -1.17, "range": "1.07 eV, 56% of their mean size (0.19 eV without RPBE)", "signs": "agree"}, "in_rev-vdW-DF2": {"bonded": "P to 1 Mo and 1 Si", "bonds_to_the_slab_Å": {"P2–Si(s)": [2.3], "P2–Mo(s)": [2.38]}, "own_bonds_Å": {"F1–P2": 1.6, "P2–F3": 1.6}, "bader_charge_e": -0.55, "bader_charges_e": {"F1": -0.8, "P2": 1.05, "F3": -0.81}, "work_function_eV": {"clean": 5.07, "with_it": 5.11}, "d_band_centre_of_the_bonded_atoms_when_clean_eV": -0.1, "largest_move_of_a_slab_atom_Å": 0.86, "wavenumbers_cm-1": "63 139 148 190 195 378 389 760 772", "poses_and_their_eV_above_it_on_the_structures_mesh": [["P to 1 Mo and 1 Si", 0.0], ["P to 1 Mo and 1 Si", 0.48]], "structure_Å": "F1 0.00 0.00 2.14; P2 0.26 -1.00 0.92; F3 1.02 -2.11 1.78; Mo(s) 1.11 -0.27 -1.18; Si(s) -1.77 -1.87 0.27"}, "notes_on_the_results": {"doubts": ["It moves an atom of the slab by 0.86 Å, so it doesn't simply lie on the face as that was cut."]}, "run_times": ["a search for a fragment's poses with the learned potential PET-MAD (63 atoms): 319 s on 16 vCPUs (AMD EPYC).", "relaxations with a learned potential, and not DFT (63 atoms): 22 s on one shared H100.", "rev-vdW-DF2 relaxation of a slab, 3 runs (60 to 63 atoms): 35 to 234 s each on 16 vCPUs (Intel Xeon).", "rev-vdW-DF2 single point on a slab, with a search for lower electronic states, 3 runs (60 to 63 atoms): 17 to 202 s each on 16 vCPUs (AMD EPYC).", "r²SCAN+rVV10 single point on a slab, with a search for lower electronic states, 2 runs (60 to 63 atoms): 61 to 66 s each on 16 vCPUs (AMD EPYC).", "optB88-vdW single point on a slab, with a search for lower electronic states, 2 runs (60 to 63 atoms): 43 to 101 s each on 16 vCPUs (AMD EPYC, Intel Xeon).", "RPBE single point on a slab, with a search for lower electronic states, 2 runs (60 to 63 atoms): 29 to 34 s each on 16 vCPUs (AMD EPYC, Intel Xeon).", "rev-vdW-DF2 force constants of an adsorbate by finite differences in the DFT code (63 atoms): 247 s on 16 vCPUs (Intel Xeon)."]}